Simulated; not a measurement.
{"formula": "Y3Cu11", "space_group": "Immm", "property": "Bader charges", "method": {"name": "r²SCAN, with Bader's analysis of the density", "program": "our DFT code", "known_error": "In our tests on over 100 crystals, our DFT code's and VASP's mean charges of an element differed by 0.01 e in the median, and by about 0.3 e at most, in perchlorates, where our DFT code's match a calculation with all the electrons."}, "notes": ["Sites are numbered by element in the order of the structure's list, and are given only where an element's atoms differ by 0.05 e or more.", "A Bader charge is not an oxidation state: in a salt it's usually smaller, and in an alloy it also counts how the atoms share the space.", "Our own script averages the atoms' charges, and gives any maximum of the density on a bond between two like atoms of a non-metal or metalloid to those atoms.", "Electrons between the atoms, as in an electride, count as an atom's unless the density has a maximum there."], "structure": {"cell": {"a": 4.105, "b": 8.697, "c": 12.121}, "sites": [["Y", "2a", 0, 0, 0], ["Y", "4i", 0, 0, 0.3068], ["Cu", "2d", 0.5, 0, 0.5], ["Cu", "4h", 0, 0.2092, 0.5], ["Cu", "8l", 0, 0.2801, 0.1203], ["Cu", "8l", 0, 0.3545, 0.3244]], "relaxed_in": "r²SCAN", "starting_structure": "a calculated one from the Alexandria database"}, "values": {"mean_charges_e": {"Y": 1.71, "Cu": -0.47}, "charges_of_unlike_sites_e": {"Cu1": -0.35, "Cu2": -0.33, "Cu3": -0.47, "Cu4": -0.56}, "mean_basin_volumes_Å3": {"Y": 15.0, "Cu": 15.6}}, "ground_state": {"method": "r²SCAN", "program": "our DFT code", "energy_above_hull_meV_per_atom": 28, "magnetic_order": "none"}, "run_times": {"this_property": ["Our DFT code, r²SCAN single point with Bader charges (14 atoms, 384 k-points): 34 s on 16 vCPUs (AMD EPYC)."]}}